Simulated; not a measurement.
{"formula": "TiO2", "space_group": "I4_1/amd", "property": "a dopant's or impurity's charge states, levels and formation energy", "of": {"defect": "interstitial Fe"}, "series": ["Guests between the atoms in TiO2 (I4_1/amd)", "Fe between the atoms in different crystals"], "results": {"r²SCAN": {"method": {"name": "r²SCAN supercell at one k-point, searched from several starting structures in PBEsol, corrected for its size, and set against HSE06's band edges", "program": "VASP 6.6.1 for the supercells and the alignment of the band edges, and our DFT code for the host's permittivities, gap in HSE06 and competing phases, with our own scripts for the search, the relaxations and the size correction", "known_error": "As it's run here, against 10 measured levels of interstitials (all in Si or Ge), this method was 0.08 eV off on average, or 7% of the gap (18% at worst), where guessing mid-gap is 27% off. Any that it didn't find in the gap (2) count as at its edge. That passed our mark. The tests of the method as it's run here weren't blind: the calculation, and our rules for which values count, were refined after results on those cases had been seen, though nothing was fitted to them. Formation energies were checked only for 8 interstitial 3d metals in Si, and were 0.43 eV (16%) from measured ones on average, and mostly too low.", "formation_energies": "They are VASP's, and aren't shifted to our DFT code's, since no repeat in that code gave one. Only one of the host's elements is set by our DFT code's formation energy of the host. VASP's PAW files here are lighter, and on 247 binary compounds such files' formation energies differed from our DFT code's by 2% on average, but by up to 0.6 eV an ion in oxides."}, "values": {"stable_charges": null, "transition_levels": null, "formation_energy_with_fermi_level_at_valence_band_top_eV": null, "formation_energy_with_fermi_level_in_mid_gap_eV": null}}, "HSE06": {"method": {"name": "HSE06 supercell at one k-point, with the atoms relaxed from where r²SCAN left them after a search in PBEsol, and also from where the other hybrid did, and corrected for its size", "program": "Our DFT code, after the semilocal runs in VASP 6.6.1, with our own scripts for the search, the relaxations and the size correction", "known_error": "As it's run here, against 9 measured levels of interstitials (all in Si or Ge), this method was 0.13 eV off on average, or 12% of the gap (28% at worst), where guessing mid-gap is 26% off. Any that it didn't find in the gap (2) count as at its edge. That missed our pass mark, since it lacked over a fifth of the levels. It gave no value for 1 more. The tests of the method as it's run here weren't blind: the calculation, and our rules for which values count, were refined after results on those cases had been seen, though nothing was fitted to them."}, "values": {"stable_charges": null, "transition_levels": null}}, "DD-RSH-CAM": {"method": {"name": "DD-RSH-CAM supercell at one k-point, with the atoms relaxed from where r²SCAN left them after a search in PBEsol, and also from where the other hybrid did, and corrected for its size", "program": "Our DFT code, after the semilocal runs in VASP 6.6.1, with our own scripts for the search, the relaxations and the size correction", "known_error": "As it's run here, against 9 measured levels of interstitials (all in Si or Ge), this method was 0.23 eV off on average, or 20% of the gap (54% at worst), and mostly too high, where guessing mid-gap is 26% off. Any that it didn't find in the gap (2) count as at its edge. That missed our pass mark, since it lacked over a fifth of the levels. It gave no value for 1 more. The tests of the method as it's run here weren't blind: the calculation, and our rules for which values count, were refined after results on those cases had been seen, though nothing was fitted to them."}, "values": {"stable_charges": null, "transition_levels": null}}}, "explaining_quantities": {"about": "These are for the first supercell, and the charges that came out stable, except those whose energy is only an estimate. Each functional relaxes from the last one's structure, and stops once it's predicted to gain under 8 meV more (16 in r²SCAN, after its first step), so distances may be a few hundredths of an Å off its own minimum, or still the last one's. One k-point can split bonds that should be equal, by as much as 6% for a soft centre in a narrow gap, and so a splitting of that size doesn't show a real distortion. A guest's move off its site may be false too. Orbitals are Kohn–Sham ones at the supercell's one k-point, which misses the band edges, and count from that functional's own valence-band top with no correction for the cell's charge, so they aren't transition levels. The nearest atoms needn't all be bonded.", "host_band_edges_on_r²SCAN's_structure_with_the_mean_potentials_aligned": {"r²SCAN": {"valence_band_top_eV": 0.0, "conduction_band_bottom_eV": 2.51}, "HSE06": {"valence_band_top_eV": -0.63, "conduction_band_bottom_eV": 3.0}}, "r²SCAN": {"moments_and_shares": "within VASP's atomic spheres", "by_charge": {"+6": {"is_settled": false, "nearest_atoms_Å": {"O": [1.73, 1.8, 1.8]}, "largest_move_of_a_host_atom_Å": 0.76, "the_cell's_moment_μB": 2, "moment_on_the_guest_μB": 2.44, "highest_filled_orbital": {"eV": -0.08, "percent_on_the_guest": 3}, "lowest_empty_orbital": {"eV": 0.73, "percent_on_the_guest": 8}}, "+4": {"is_settled": false, "no_atom_moved_in_this_functional": true, "nearest_atoms_Å": {"O": [1.8, 1.8, 1.85, 1.86, 1.9]}, "largest_move_of_a_host_atom_Å": 0.54, "the_cell's_moment_μB": 4, "moment_on_the_guest_μB": 3.22, "highest_filled_orbital": {"eV": -0.02, "percent_on_the_guest": 6}, "lowest_empty_orbital": {"eV": 1.77, "percent_on_the_guest": 79}}, "+3": {"is_settled": false, "no_atom_moved_in_this_functional": true, "nearest_atoms_Å": {"O": [1.91, 1.92, 1.94, 1.93, 1.95]}, "largest_move_of_a_host_atom_Å": 0.36, "the_cell's_moment_μB": 5, "moment_on_the_guest_μB": 3.98, "highest_filled_orbital": {"eV": 0.93, "percent_on_the_guest": 42}, "lowest_empty_orbital": {"eV": 2.33, "percent_on_the_guest": 70}}, "+2": {"is_settled": false, "nearest_atoms_Å": {"O": [1.96, 1.96, 2.01, 2.02, 2.03]}, "largest_move_of_a_host_atom_Å": 0.19, "the_cell's_moment_μB": 4, "moment_on_the_guest_μB": 3.6, "highest_filled_orbital": {"eV": 1.88, "percent_on_the_guest": 66}, "lowest_empty_orbital": {"eV": 2.8, "percent_on_the_guest": 29}}}}, "HSE06": {"moments_and_shares": "Hirshfeld's and Voronoi's, in our DFT code", "by_charge": {"+6": {"is_settled": false, "nearest_atoms_Å": {"O": [1.71, 1.78, 1.78]}, "largest_move_of_a_host_atom_Å": 0.78, "the_cell's_moment_μB": 2, "moment_on_the_guest_μB": 2.66, "highest_filled_orbital": {"eV": -0.05, "percent_on_the_guest": 0}, "lowest_empty_orbital": {"eV": 1.96, "percent_on_the_guest": 36}}, "+4": {"is_settled": false, "nearest_atoms_Å": {"O": [1.78, 1.78, 1.84, 1.85, 1.9]}, "largest_move_of_a_host_atom_Å": 0.56, "the_cell's_moment_μB": 4, "moment_on_the_guest_μB": 3.32, "highest_filled_orbital": {"eV": 0.0, "percent_on_the_guest": 1}, "lowest_empty_orbital": {"eV": 3.04, "percent_on_the_guest": 42}}, "+3": {"is_settled": false, "nearest_atoms_Å": {"O": [1.91, 1.92, 1.92, 1.92, 1.96]}, "largest_move_of_a_host_atom_Å": 0.39, "the_cell's_moment_μB": 5, "moment_on_the_guest_μB": 4.08, "highest_filled_orbital": {"eV": 0.62, "percent_on_the_guest": 26}, "lowest_empty_orbital": {"eV": 4.01, "percent_on_the_guest": 34}}, "+2": {"is_settled": false, "nearest_atoms_Å": {"O": [1.98, 1.98, 2.02, 2.02, 2.06]}, "largest_move_of_a_host_atom_Å": 0.17, "the_cell's_moment_μB": 4, "moment_on_the_guest_μB": 3.58, "highest_filled_orbital": {"eV": 1.76, "percent_on_the_guest": 68}, "lowest_empty_orbital": {"eV": 4.11, "percent_on_the_guest": 3}}}}, "DD-RSH-CAM": {"moments_and_shares": "Hirshfeld's and Voronoi's, in our DFT code", "by_charge": {"+6": {"is_settled": false, "nearest_atoms_Å": {"O": [1.8, 1.8, 1.8, 1.8, 2.05]}, "largest_move_of_a_host_atom_Å": 0.59, "the_cell's_moment_μB": 6, "moment_on_the_guest_μB": 3.83, "highest_filled_orbital": {"eV": -0.05, "percent_on_the_guest": 0}, "lowest_empty_orbital": {"eV": 2.86, "percent_on_the_guest": 29}}, "+3": {"is_settled": false, "nearest_atoms_Å": {"O": [1.91, 1.91, 1.91, 1.91, 1.96]}, "largest_move_of_a_host_atom_Å": 0.41, "the_cell's_moment_μB": 5, "moment_on_the_guest_μB": 4.28, "highest_filled_orbital": {"eV": 0.05, "percent_on_the_guest": 10}, "lowest_empty_orbital": {"eV": 5.11, "percent_on_the_guest": 3}}, "+2": {"is_settled": false, "nearest_atoms_Å": {"O": [1.99, 1.99, 2.01, 2.01, 2.1]}, "largest_move_of_a_host_atom_Å": 0.16, "the_cell's_moment_μB": 4, "moment_on_the_guest_μB": 3.69, "highest_filled_orbital": {"eV": 1.83, "percent_on_the_guest": 73}, "lowest_empty_orbital": {"eV": 5.1, "percent_on_the_guest": 1}}, "+1": {"is_settled": false, "nearest_atoms_Å": {"O": [1.96, 2.01, 2.01, 2.02, 2.13]}, "largest_move_of_a_host_atom_Å": 0.17, "the_cell's_moment_μB": 3, "moment_on_the_guest_μB": 3.65, "highest_filled_orbital": {"eV": 2.71, "percent_on_the_guest": 2}, "lowest_empty_orbital": {"eV": 5.15, "percent_on_the_guest": 0}}, "0": {"is_settled": false, "nearest_atoms_Å": {"O": [1.97, 1.99, 2.01, 2.01, 2.08]}, "largest_move_of_a_host_atom_Å": 0.18, "the_cell's_moment_μB": 4, "moment_on_the_guest_μB": 3.68, "highest_filled_orbital": {"eV": 2.69, "percent_on_the_guest": 0}, "lowest_empty_orbital": {"eV": 5.04, "percent_on_the_guest": 2}}}}}, "structure": {"host": {"relaxed_in": "r²SCAN", "relaxed_by": "our DFT code", "origin_choice": 2, "cell": {"a": 3.778, "c": 9.58}, "sites": [["Ti", "4a", 0, 0.75, 0.125], ["O", "8e", 0, 0.25, 0.0823]], "starting_structure": "a measured one from the Crystallography Open Database"}, "defect_in_r²SCAN": {"supercell_vectors_Å": [[0.0, 0.0, 9.58], [-7.555, 7.555, 0.0], [-9.444, -1.889, 4.79]], "the_16_nearest_atoms_from_the_guest_by_charge_Å": {"+6, not settled": [["O", 0.0, 0.0, -1.73], ["O", 0.0, 1.72, 0.5], ["O", 0.0, -1.72, 0.5], ["O", -1.8, 0.02, 0.05], ["O", 1.8, -0.02, 0.05], ["Ti", 2.06, 2.04, 0.28], ["Ti", -2.06, -2.04, 0.28], ["Ti", 2.06, -0.03, -2.09], ["Ti", -2.06, 0.01, -2.09], ["Ti", 2.06, -2.07, 0.3], ["Ti", -2.06, 2.07, 0.31], ["O", 0.01, 0.0, 2.99], ["O", 2.0, 1.86, -1.64], ["O", -1.99, -1.86, -1.64], ["O", -2.05, 1.9, -1.66], ["O", 2.05, -1.91, -1.66]], "+4, not settled": [["O", -1.8, 0.0, 0.06], ["O", 1.8, -0.01, 0.06], ["O", 0.0, 1.74, 0.65], ["O", 0.0, -1.74, 0.65], ["O", 0.0, 0.0, -1.9], ["Ti", -1.98, 0.02, -2.07], ["Ti", 1.99, -0.03, -2.07], ["Ti", 2.03, 2.04, 0.36], ["Ti", -2.03, -2.04, 0.35], ["Ti", 2.03, -2.06, 0.36], ["Ti", -2.04, 2.05, 0.36], ["O", 0.02, -0.01, 3.1], ["O", 1.98, 1.86, -1.58], ["O", -1.97, -1.87, -1.59], ["O", -1.98, 1.88, -1.59], ["O", 1.99, -1.89, -1.59]], "+3, not settled": [["O", 0.0, 1.73, 0.82], ["O", 0.01, -1.73, 0.82], ["O", 1.93, -0.01, 0.12], ["O", -1.93, 0.0, 0.12], ["O", 0.0, 0.0, -1.95], ["Ti", -2.0, 0.01, -1.94], ["Ti", 2.01, -0.02, -1.94], ["Ti", 2.02, 2.0, 0.49], ["Ti", -2.02, -2.01, 0.48], ["Ti", -2.03, 2.0, 0.49], ["Ti", 2.03, -2.01, 0.49], ["O", -1.94, -1.89, -1.48], ["O", 1.96, 1.88, -1.48], ["O", -1.96, 1.89, -1.48], ["O", 1.97, -1.9, -1.48], ["O", 0.02, -0.01, 3.29]], "+2, not settled": [["O", 0.0, 1.72, 0.94], ["O", 0.01, -1.72, 0.94], ["O", -2.0, -0.01, 0.24], ["O", 2.0, -0.01, 0.24], ["O", 0.01, -0.01, -2.03], ["Ti", -1.95, 0.0, -1.81], ["Ti", 1.96, -0.01, -1.81], ["Ti", -2.0, -1.98, 0.62], ["Ti", 2.01, 1.97, 0.62], ["Ti", -2.01, 1.97, 0.62], ["Ti", 2.02, -1.98, 0.62], ["O", -1.88, -1.89, -1.36], ["O", 1.91, 1.88, -1.36], ["O", -1.91, 1.88, -1.36], ["O", 1.93, -1.9, -1.36], ["O", 0.02, -0.01, 3.42]]}}}, "notes": {"on all the methods": ["Charges from +6 to 0 were calculated, in a supercell of 72 atoms whose images lie 9.6 Å apart. There, at one mean-value k-point, away from Γ, VASP relaxed 42 defect structures with PBEsol, and then, with r²SCAN, the best at each charge that the defect held. A relaxation stops, often at its first step in the second functional, once it is predicted to gain under 4 meV more in the first or 8 meV in the second (16 after its first step), and that gain is counted. One that runs out of steps may have up to 50 meV left. The size correction (after Kumagai and Oba) uses a static permittivity of 27 to 58 by axis.", "No charge more positive than +6 was calculated, though it may reach one, so a level may be missing, and the formation energy too high.", "Only its likeliest places were calculated, so a lower one may have been missed.", "A guest that takes a host atom's site, and leaves that atom between the others, can count as this defect too, but the search often misses such forms. The values aren't compared with those of the two as separate defects, which may cost less.", "Only the nearest neighbours are listed, so longer bonds may be left out.", "Every value leaves out spin–orbit coupling, which in r²SCAN hardly changes the host's gap.", "The host was relaxed with its symmetry kept. On a coarser k-mesh that both codes took, VASP's gap with the supercell's PAW files differs from our DFT code's in HSE06 by −0.082 eV (−2.3%), and in DD-RSH-CAM by −0.095 eV (−2.1%). The conduction-band bottom is set by our DFT code's gap, so depths below it from VASP's cells would change by as much against VASP's own.", "DD-RSH-CAM's share of exact exchange comes from the electronic permittivity in r²SCAN, and wasn't made self-consistent. Fitted to the screening in the random-phase approximation on r²SCAN's bands, its inverse range is 1.39 Å⁻¹.", "The search can miss a lower structure. In the quickest 59 settled defects of a random sample, twelve further random starting structures at each charge that they held lowered the least energy at some Fermi level by over 0.1 eV in 8, in r²SCAN's first supercell, and by up to 1.3 eV (26% of that gap). This record's search had no such random structures.", "To scale any error here, 0.1 eV is 2.8% of this crystal's gap in HSE06. The tests and other runs of ours that the methods' notes cite mostly used earlier builds of the programs."], "on r²SCAN": ["The band edges are HSE06's, by our DFT code, 3.6 eV apart, with the top placed by VASP. Aligned by the mean electrostatic potential, HSE06's valence-band top lies 0.63 eV below r²SCAN's, and its conduction-band bottom 0.49 eV above r²SCAN's, whose gap is 2.51 eV with the supercell's settings. Unless it is said below, a deep level stays put while those edges move, so its depth changes by that edge's shift.", "The defect's levels aren't settled, since at a charge of +1 a run didn't finish or didn't settle.", "The study goes on without counting those runs of the defect, so none of the numbers below is settled. As the Fermi level rises through the gap, the defect's charge goes from +6 to +4, then +3, then +2, then +1, then 0. (+6/+4) lies 0.75 eV above the valence-band top and 2.88 eV below the conduction-band bottom. It isn't known whether the defect can turn negative.", "At a charge of +2, with four unpaired electrons and 83% of the atoms' spin on one Fe, it has 5 O at 1.96 to 2.03 Å. At a charge of +3, with five unpaired electrons and 82% of the atoms' spin on one Fe, it has 5 O at 1.91 to 1.95 Å. At a charge of +4, with four unpaired electrons and 84% of the atoms' spin on one Fe, it has 5 O at 1.80 to 1.90 Å. At a charge of +6, with two unpaired electrons and 62% of the atoms' spin on one Fe, it has 5 O at 1.73 to 1.80 Å, and one O atom has moved 0.8 Å towards it.", "Where the energy is below zero, the defect would form until it had moved the Fermi level.", "At a charge of +4 the defect can capture an electron from the conduction-band bottom, which frees 1.84 eV. Its luminescence isn't settled, since its levels aren't, so these numbers are only for information. The atoms then move, by 2.0 amu^½ Å in mass-weighted distance, and give 0.93 eV to phonons, so the emission peaks at 0.91 eV. Of that relaxation, 0.22 eV is the correction for the cell's size, mostly for the ions' polarisation beyond it. The motion and its forces are only those within the cell. By the forces that set off that motion, the phonons' mean energy is 79 meV, and so the Huang–Rhys factor is 12. That makes the band 0.64 eV wide at half its height in the cold, and 0.67 eV at 300 K. The two states' parabolas cross 0.22 eV up, which is the classical barrier to capture without light. Any error in HSE06's gap passes into these energies.", "At a charge of +1 at least one starting structure didn't settle, or moved atoms too far out for this cell, and is left out. Where Fe has a partly filled d or f shell, its levels are less sure, since r²SCAN misplaces such a shell. At a charge of 0 a state with two unpaired electrons lay lowest in PBEsol, but had some of its charge in a band. So the one that was kept, with no unpaired electrons, may be an excited state, and that charge more stable than it seems. At a charge of +6 the correction for the cell's size is 1.4 eV. It takes the charge as a point, and hasn't been tested here at so high a charge, so what rests on that state is less sure than usual.", "These further numbers aren't settled. By r²SCAN's own states, at +6, +5, +4, +3, +2, +1 and 0, (+2/+1) lies 0.37 eV inside the conduction band, and (+1/0) lies 0.47 eV inside the conduction band.", "The chemical potentials rest on energies at 0 K in r²SCAN, by our DFT code, of the elements, the host and any competing phases, each relaxed within its symmetry and searched for lower magnetic states in small cells. Those phases were picked from lists of known and predicted crystals by earlier calculations and learned potentials' estimates, so one may have been missed. Unmeasured cells that seem to be only the host with a little of the guest weren't counted."], "on HSE06": ["The defect's levels aren't settled, since at a charge of +1 a run didn't finish or didn't settle. The study goes on without counting those runs of the defect, so none of the numbers below is settled.", "Our DFT code then relaxed the perfect cell and 13 of the defect's structures in HSE06, on the same lattice. The perfect cell's atoms moved by up to 0.01 Å, which gained 0.06 eV, and the defect's structures were given the same moves beforehand. The valence-band top and the gap of 3.67 eV are HSE06's by our DFT code for the crystal's own cell, whose atoms were relaxed likewise, but on a k-mesh and with its symmetry kept. That widened the gap by 0.04 eV.", "At each structure's end our DFT code searched for a lower electronic state, with the net spin free. The atoms were held in that search, so it can miss a state that is lower only once they have moved. At a charge of +1 the state that counts is that search's, with three unpaired electrons, and lies 1.03 eV below the state with one unpaired electron from which the search began, which is part of its gain on relaxing. At a charge of 0 it found a state 1.32 eV lower, with a net moment of 2.0 μB, which isn't counted, since a carrier is in a band or a wide orbital there, which gains too much by exchange with itself in so small a cell.", "At a charge of +6 the defect was also relaxed from the structure and spin that it has in DD-RSH-CAM, which gave no clearly lower state that it holds tightly. At a charge of +1 the defect was also relaxed from the structure and spin that it has in DD-RSH-CAM, which gave no clearly lower state that it holds tightly. At a charge of 0 the defect was also relaxed from the structure and spin that it has in DD-RSH-CAM, which gave no clearly lower state that it holds tightly.", "As the Fermi level rises through the gap, the defect's charge goes from +6 to +4, then +3, then +2, then +1, then 0. (+6/+4) lies 0.69 eV above the valence-band top and 2.98 eV below the conduction-band bottom. It isn't known whether the defect can turn negative.", "At a charge of +2, with four unpaired electrons and 86% of the atoms' spin on one Fe, it has 5 O at 1.98 to 2.06 Å. At a charge of +3, with five unpaired electrons and 82% of the atoms' spin on one Fe, it has 5 O at 1.91 to 1.96 Å. At a charge of +4, with four unpaired electrons and 83% of the atoms' spin on one Fe, it has 5 O at 1.78 to 1.90 Å.", "The defect's own relaxation in HSE06 gained 0.14 eV at +6, 0.09 eV at +5, 0.05 eV at +4, 0.03 eV at +3, 0.02 eV at +2, 1.18 eV at +1 and 0.06 eV at 0.", "At a charge of +4 the defect can capture an electron from the conduction-band bottom, which frees 2.17 eV. Its luminescence isn't settled, since its levels aren't, so these numbers are only for information. The atoms then move, by 1.9 amu^½ Å in mass-weighted distance, and give 1.16 eV to phonons, so the emission peaks at 1.01 eV. Of that relaxation, 0.23 eV is the correction for the cell's size, mostly for the ions' polarisation beyond it. The motion and its forces are only those within the cell. By the forces that set off that motion, the phonons' mean energy is 87 meV, and so the Huang–Rhys factor is 13. That makes the band 0.75 eV wide at half its height in the cold, and 0.77 eV at 300 K. The two states' parabolas cross 0.22 eV up, which is the classical barrier to capture without light. Any error in HSE06's gap passes into these energies.", "At a charge of +1 at least one starting structure didn't settle, or moved atoms too far out for this cell, and is left out. Where Fe has a partly filled d or f shell, its levels are less sure, since its starting structures and spins come from semilocal functionals, and a hybrid too can misplace such a shell. At a charge of +6 the correction for the cell's size is 0.5 eV. It takes the charge as a point, and hasn't been tested here at so high a charge, so what rests on that state is less sure than usual.", "These further numbers aren't settled. Another state at a charge of 0 isn't counted, since some of the charge is in a band. If it is counted, then by HSE06's own states, at +6, +5, +4, +3, +2, +1 and 0, (+2/+1) lies 0.10 eV inside the conduction band, and (+1/0) lies 0.25 eV inside the conduction band. The energy of so spread an electron depends on the cell. At its one k-point, the perfect crystal's lowest empty level lies 0.46 eV above the conduction-band bottom, and the electron gains up to 0.16 eV by exchange with itself."], "on DD-RSH-CAM": ["The defect's levels aren't settled, since at a charge of +1 a run didn't finish or didn't settle. The study goes on without counting those runs of the defect, so none of the numbers below is settled.", "Our DFT code then relaxed the perfect cell and 13 of the defect's structures in DD-RSH-CAM, on the same lattice. The perfect cell's atoms moved by up to 0.03 Å, which gained 0.21 eV, and the defect's structures were given the same moves beforehand. The valence-band top and the gap of 4.66 eV are DD-RSH-CAM's by our DFT code for the crystal's own cell, whose atoms were relaxed likewise, but on a k-mesh and with its symmetry kept. That widened the gap by 0.09 eV. DD-RSH-CAM's share of exact exchange falls from 100% at short range to 17% at long range, which is the inverse of the crystal's electronic permittivity, and is half way between at 0.3 Å. Where a band edge is made of d levels whose shell isn't full, DD-RSH-CAM's gap can be far too wide: by 1 to 3 eV in the monoxides from MnO to NiO (Liu et al., 2020, J. Phys.: Condens. Matter 32, 015502). In our tests it is 0.7 eV too wide in TiO₂, whose shell is empty, and in LiCoO₂, whose cobalt has no moment, it is 6.5 eV where HSE06 gives 4.2.", "At each structure's end our DFT code searched for a lower electronic state, with the net spin free. The atoms were held in that search, so it can miss a state that is lower only once they have moved. At a charge of +6 the state that counts is that search's, with six unpaired electrons, and lies 0.03 eV below the state with two unpaired electrons from which the search began, which is part of its gain on relaxing. At a charge of +5 the state that counts is that search's, with five unpaired electrons, and lies 0.03 eV below the state with three unpaired electrons from which the search began, which is part of its gain on relaxing. At a charge of 0 the state that counts is that search's, with four unpaired electrons, and lies 3.45 eV below the state with no net spin from which the search began, which is part of its gain on relaxing.", "At a charge of +6 the defect was also relaxed from the structure and spin that it has in HSE06, which gave no clearly lower state that it holds tightly. At a charge of +5 the defect was also relaxed from the structure and spin that it has in HSE06, which gave no clearly lower state that it holds tightly. At a charge of +1 the defect was also relaxed from the structure and spin that it has in HSE06, which gave the state that counts, whose gain on relaxing is from there.", "That puts (+6/+4) 2.88 eV, (+4/+3) 1.84 eV and (+3/+2) 1.07 eV below HSE06's conduction-band bottom.", "At a charge of +2, with four unpaired electrons and 90% of the atoms' spin on one Fe, it has 5 O at 1.99 to 2.10 Å. At a charge of +3, with five unpaired electrons and 86% of the atoms' spin on one Fe, it has 5 O at 1.91 to 1.96 Å. At a charge of +1, with three unpaired electrons and 75% of the atoms' spin on one Fe, it has 5 O at 1.96 to 2.13 Å. At a charge of 0, with four unpaired electrons and 62% of the atoms' spin on one Fe, it has 5 O at 1.97 to 2.08 Å. At a charge of +6, with six unpaired electrons and 62% of the atoms' spin on one Fe, it has 5 O at 1.80 to 2.05 Å.", "The defect's own relaxation in DD-RSH-CAM gained 0.85 eV at +6, 0.73 eV at +5, 0.08 eV at +4, 0.08 eV at +3, 0.05 eV at +2, 0.47 eV at +1 and 4.67 eV at 0.", "At a charge of +4 the defect can capture an electron from the conduction-band bottom, which frees 3.67 eV. Its luminescence isn't settled, since its levels aren't, so these numbers are only for information. The atoms then move, by 1.8 amu^½ Å in mass-weighted distance, and give 1.05 eV to phonons, so the emission peaks at 2.62 eV. Of that relaxation, 0.25 eV is the correction for the cell's size, mostly for the ions' polarisation beyond it. The motion and its forces are only those within the cell. By the forces that set off that motion, the phonons' mean energy is 88 meV, and so the Huang–Rhys factor is 12. That makes the band 0.72 eV wide at half its height in the cold, and 0.74 eV at 300 K. The two states' parabolas cross 1.6 eV up, which is the classical barrier to capture without light. Any error in DD-RSH-CAM's gap passes into these energies. This capture is at the level (+4/+3), 0.99 eV above the valence-band top and 3.67 eV below the conduction-band bottom. That isn't among the levels above, since the state at a charge of +4 misses being stable by 0.25 eV where it comes nearest. In that state, with four unpaired electrons and 90% of the atoms' spin on one Fe, it has 5 O at 1.80 to 1.89 Å.", "At a charge of +1 at least one starting structure didn't settle, or moved atoms too far out for this cell, and is left out. Where Fe has a partly filled d or f shell, its levels are less sure, since its starting structures and spins come from semilocal functionals, and a hybrid too can misplace such a shell. No run was made at a negative charge, since the search stops where PBEsol shows no level of the defect's own for more electrons, so such a state isn't ruled out. At a charge of +6 the correction for the cell's size is 0.8 eV. It takes the charge as a point, and hasn't been tested here at so high a charge, so what rests on that state is less sure than usual."]}, "run_times": ["HSE06 single point, with a search for lower states, in our DFT code (72 atoms): 13 s on one H200.", "HSE06 relaxation, with a search for lower states, in our DFT code (72 atoms): 12 s on one H200.", "HSE06 band edges of the host in our DFT code (6 atoms): 8 s on 16 vCPUs (AMD EPYC).", "HSE06 relaxation of the host's own cell in our DFT code (6 atoms): 70 s on 8 vCPUs (Intel Xeon).", "HSE06 band edges of the host in our DFT code (6 atoms): 18 s on 8 vCPUs (AMD EPYC).", "HSE06 relaxation, with a search for lower states, in our DFT code, 13 runs (73 atoms): 650 to 5,977 s each on 8 vCPUs (AMD EPYC, Intel Xeon).", "DD-RSH-CAM single point, with a search for lower states, in our DFT code (72 atoms): 23 s on one H200.", "DD-RSH-CAM relaxation, with a search for lower states, in our DFT code (72 atoms): 13 s on one H200.", "DD-RSH-CAM band edges of the host in our DFT code (6 atoms): 13 s on 16 vCPUs (AMD EPYC).", "DD-RSH-CAM relaxation of the host's own cell in our DFT code (6 atoms): 35 s on 8 vCPUs (AMD EPYC).", "DD-RSH-CAM band edges of the host in our DFT code (6 atoms): 32 s on 8 vCPUs (AMD EPYC).", "DD-RSH-CAM relaxation, with a search for lower states, in our DFT code, 13 runs (73 atoms): 813 to 10,471 s each on 8 vCPUs (AMD EPYC, Intel Xeon).", "HSE06 single point, with a search for lower states, in our DFT code (73 atoms): 261 s on 8 vCPUs (AMD EPYC).", "DD-RSH-CAM single point, with a search for lower states, in our DFT code (73 atoms): 495 s on 8 vCPUs (AMD EPYC)."]}